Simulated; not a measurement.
{"formula": "LaFeGe3", "space_group": "I4mm", "property": "relaxed structure and formation energy", "method": {"name": "r²SCAN", "program": "dft", "known_error": "On magnetic metals in our tests, it missed measured formation enthalpies by 0.08 eV per atom and volumes by 2% on average."}, "notes": ["A learned potential took the relaxation's first steps, and DFT finished it. No distortion of lower symmetry was looked for, except any that an order of spins or orbitals brings, so the crystal may be unstable against one.", "The hull is built from a list of measured and predicted phases of these elements, in the same method. Most of those were relaxed by a learned potential and then loosely by DFT, which in a few left the potential's cell as it was.", "In our tests the cohesive energies of 22 transition metals missed by 0.4 eV per atom on average, and a compound carries its elements' errors in proportion.", "The states at the Fermi level are averaged over about 0.1 eV.", "A label such as Ge1 counts that element's sites, in the structure's order.", "The formation energy is relative to double hcp La, ferromagnetic bcc Fe and diamond Ge.", "Our list of phases has no other structure of this formula, so none was compared.", "r²SCAN puts the magnetic metals Cr, Fe and Co too low in energy beside many of their compounds, so one that has been made can seem unstable, most of all where that element is among its competing phases. In our tests, the formation energies of CoSb, Co₂P, Zr₂Co, HfCo₂, FeGe, FeSi and Cr₃Si lay about 0.1 to 0.2 eV per atom above measured ones, but those of Pt's alloys with Cr or Fe (CrPt₃, FePt, FePt₃ and Fe₃Pt) lay about as far below.", "r²SCAN can give a metal moments that are too large, or that the real one lacks, and can choose the wrong order."], "structure": {"cell": {"a": 4.404, "c": 9.914}, "sites": [["La", "2a", 0, 0, 0], ["Fe", "2a", 0, 0, 0.33], ["Ge", "2a", 0, 0, 0.5633], ["Ge", "4b", 0, 0.5, 0.2404]], "relaxed_in": "r²SCAN", "before_relaxation": {"source": "a measured one from the Crystallography Open Database", "space_group": "I4mm", "cell": {"a": 4.366, "c": 9.973}, "sites": [["La", "2a", 0, 0, 0], ["Fe", "2a", 0, 0, 0.3364], ["Ge", "2a", 0, 0, 0.5669], ["Ge", "4b", 0, 0.5, 0.2431]]}}, "values": {"formation_energy_eV_per_atom": -0.446, "energy_above_hull_meV_per_atom": 32, "cohesive_energy_eV_per_atom": 4.49, "band_gap_eV": 0.0, "states_at_fermi_level_per_eV_per_atom": 0.32, "unenhanced_sommerfeld_coefficient_mJ_per_K2_per_mol_of_atoms": 0.76, "density_g_per_cm3": 7.13, "volume_Å3_per_atom": 19.23, "magnetic_order": "ferromagnetic", "kind_of_order_is_decided_in_this_method": true, "net_moment_μB_per_formula_unit": 1.19, "dimensions_of_bonding": 3, "is_polar": true, "nearest_neighbours_Å": {"Fe–Ge": 2.31, "La–Ge": 3.18}, "neighbours": {"La": "12 Ge (4 at 3.18, 4 at 3.24 and 4 at 3.39 Å) and 5 Fe (1 at 3.27 and 4 at 3.54 Å)", "Fe": "5 Ge (1 at 2.31 and 4 at 2.37 Å) and 5 La (1 at 3.27 and 4 at 3.54 Å)", "Ge1": "1 Fe at 2.31 Å, 4 Ge at 2.82 Å and 4 La at 3.18 Å", "Ge2": "2 Fe at 2.37 Å (136° apart), 6 Ge (2 at 2.82 and 4 at 3.11 Å) and 4 La (2 at 3.24 and 2 at 3.39 Å)"}, "lowest_mixture_of_other_formulas": [{"formula": "La6Ge11", "space_group": "P2_1/c", "share_of_atoms": 0.567, "formation_energy_eV_per_atom": -0.808, "structure_is_from": "the Materials Project"}, {"formula": "Fe3Ge", "space_group": "Pm-3m", "share_of_atoms": 0.267, "formation_energy_eV_per_atom": -0.075, "structure_is_from": "the Materials Project"}, {"formula": "Ge", "share_of_atoms": 0.167}], "energy_above_that_mixture_meV_per_atom": 32}, "measured": ["Measured at 295 K: a = 4.366 Å and c = 9.973 Å (Tkachuk and Mar, Acta Crystallographica E, 2004; COD 2204979). The relaxed volume is 1.1% larger. In the measured cell, the relaxed fractional coordinates put every atom within 0.04 Å of its measured place.", "Measured: volume 19.01 Å³/atom (295 K, diffraction)."], "notes_on_the_results": {"notes": ["The relaxed crystal is itself among the listed phases, one from the Materials Project, and the Materials Project or the COD lists a sample in its space group."]}, "run_times": {"relaxation_and_ground_state": ["r²SCAN single point, 13 runs: from 8 s (5 atoms, 512 k-points, light settings) to 3.5 min (10 atoms, 216 k-points, spin-polarised, light settings) on 4 vCPUs (Intel Xeon), summing to 17 min.", "r²SCAN single point, 5 runs (spin-polarised): from 15 s (10 atoms, 256 k-points, light settings) to 92 s (20 atoms, 256 k-points) on 16 vCPUs (Intel Xeon), summing to 3.5 min.", "r²SCAN relaxation (5 atoms, 400 k-points, spin-polarised, 6 steps): 2.0 min on 4 vCPUs (Intel Xeon).", "r²SCAN relaxation, 2 runs (spin-polarised, 5 steps): 84 s (10 atoms, 192 k-points) and 2.1 min (20 atoms, 96 k-points) on 16 vCPUs (Intel Xeon).", "r²SCAN single point with band energies (5 atoms, 1,024 k-points, bands at 199 k-points, spin-polarised): 26 s on 16 vCPUs (Intel Xeon).", "Together these used 3.2 vCPU-hours."]}}